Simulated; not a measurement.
{"formula": "PaOSeI", "space_group": "R3m", "property": "relaxed structure and formation energy", "method": {"name": "r²SCAN+rVV10", "program": "dft", "known_error": "On compounds of Pa to Cm in our tests, with or without rVV10, it missed over 50 measured formation enthalpies by 0.07 to 0.08 eV per atom and 147 volumes by 2.2% on average. Its competing phases and elements may have used any of our builds. Put on one zero, their energies agreed within 0.13 meV per atom in nine of ten, but about one magnetic run in fifty ended in another state."}, "notes": ["A learned potential took the relaxation's first steps, and DFT finished it. No distortion of lower symmetry was looked for, except any that an order of spins or orbitals brings, so the crystal may be unstable against one.", "The values with spin–orbit coupling rest on a further run, with no atom moved. All the others leave it out. With Pa to Cm we haven't tested the coupling's effect on the formation energy against measurement, and it can differ much between functionals and between programs.", "The hull is built from a list of measured and predicted phases of these elements, in the same method. Most of those were relaxed by a learned potential and then loosely by DFT, which in a few left the potential's cell as it was.", "In our tests the cohesive energies of Th to Cm missed by up to 1 eV per atom.", "Our list of phases has no other structure of this formula, so none was compared.", "Few compounds of Pa have been made, so a missing competing phase is likelier than usual.", "Protactinium has no stable isotope, so this crystal is radioactive.", "Its two gaps alone don't show whether spin–orbit coupling has inverted the bands.", "Where empty 5f levels set the gap, that in r²SCAN+rVV10 can be far narrower than a hybrid functional's, and we haven't tested it against measurement.", "With spin–orbit coupling a gap in r²SCAN+rVV10 is usually too narrow, unless the bands are inverted, so it needn't be nearer the real one than the gap without."], "structure": {"cell": {"a": 3.88, "c": 22.337}, "sites": [["Pa", "3a", 0, 0, 0], ["O", "3a", 0, 0, 0.3254], ["Se", "3a", 0, 0, 0.7478], ["I", "3a", 0, 0, 0.5575]], "relaxed_in": "r²SCAN+rVV10", "before_relaxation": {"source": "a calculated one from the Alexandria database", "space_group": "R3m", "cell": {"a": 3.903, "c": 24.045}, "sites": [["Pa", "3a", 0, 0, 0], ["O", "3a", 0, 0, 0.3258], ["Se", "3a", 0, 0, 0.7424], ["I", "3a", 0, 0, 0.5643]]}}, "values": {"formation_energy_eV_per_atom": -2.253, "energy_above_hull_meV_per_atom": 0, "cohesive_energy_eV_per_atom": 5.72, "band_gap_eV": 0.94, "gap_is_direct": false, "least_direct_gap_eV": 1.05, "density_g_per_cm3": 7.75, "volume_Å3_per_atom": 24.27, "magnetic_order": "none", "formation_energy_with_spin_orbit_eV_per_atom": -2.269, "band_gap_with_spin_orbit_eV": 0.48, "least_direct_gap_with_spin_orbit_eV": 0.6, "dimensions_of_bonding": 2, "is_polar": true, "nearest_neighbours_Å": {"Pa–O": 2.25, "Pa–Se": 2.88, "O–I": 3.18}, "neighbours": {"Pa": "3 O at 2.25 Å, 3 Se at 2.88 Å and 3 I at 3.31 Å", "O": "3 Pa at 2.25 Å", "Se": "3 Pa at 2.88 Å", "I": "3 O at 3.18 Å and 3 Pa at 3.31 Å"}, "shortest_distances_of_other_pairs_Å": {"Pa–Pa": 3.88}, "lowest_mixture_of_other_formulas": [{"formula": "PaOI3", "space_group": "C2/m", "share_of_atoms": 0.312, "formation_energy_eV_per_atom": -1.892, "structure_is_by_analogy": true}, {"formula": "PaO2I", "space_group": "Cmcm", "share_of_atoms": 0.25, "formation_energy_eV_per_atom": -3.11, "structure_is_by_analogy": true}, {"formula": "PaSe3", "space_group": "P2_1/m", "share_of_atoms": 0.25, "formation_energy_eV_per_atom": -1.356, "structure_is_by_analogy": true}, {"formula": "PaOSe", "space_group": "P4/nmm", "share_of_atoms": 0.188, "formation_energy_eV_per_atom": -2.844, "structure_is_by_analogy": true}], "energy_above_that_mixture_meV_per_atom": -12}, "notes_on_the_results": {"notes": ["Through its 3 O, 3 Se and 3 I, Pa shares faces with 6 Pa.", "The strongest bonds, judged by their lengths, form layers, and the shortest contact between those is Se–I at 3.90 Å.", "The formation energy is relative to tetragonal Pa, O₂ molecules, trigonal Se and solid I₂.", "No moments survive from a start with parallel spins.", "The band gap is indirect, from Γ to a point near k = (0, 0.24, 0.33). The least direct gap lies at Γ. Here k is in the reciprocal axes of the conventional cell."]}, "run_times": {"relaxation_and_ground_state": ["The learned potential PET-MAD, first guess at the structure, which DFT may not use (4 atoms): 10 s on 4 vCPUs (AMD EPYC).", "r²SCAN+rVV10 single point, 3 runs (4 atoms): from 8 s (100 k-points, spin-polarised) to 9 s (196 k-points) on 4 vCPUs (Intel Xeon), summing to 26 s.", "r²SCAN+rVV10 relaxation, 2 runs (4 atoms): 20 s (242 k-points, 7 steps) and 23 s (400 k-points, 2 steps) on 4 vCPUs (Intel Xeon).", "r²SCAN+rVV10 single point with band energies, 2 runs (4 atoms, 256 k-points): 7 s (bands at 25 k-points) and 21 s (bands at 151 k-points) on 4 vCPUs (Intel Xeon).", "r²SCAN+rVV10+SOC single point with band energies (4 atoms, 196 k-points, bands at 10 k-points): 34 s on 4 vCPUs (Intel Xeon).", "r²SCAN+rVV10+SOC single point with band energies (4 atoms, 196 k-points, with a search for the band edges over many further k-points): 12 s on 16 vCPUs (Intel Xeon).", "Together these used 13 vCPU-minutes."]}}